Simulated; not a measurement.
{"formula": "Tl4ScPu3S8", "space_group": "R-3m", "property": "effective masses", "method": {"name": "r²SCAN+rVV10 without spin–orbit coupling or phonons, as the bare bands' conductivity masses, averaged over each edge's carriers at 300 K", "program": "The DFT code and BoltzTraP2 26.3.1"}, "notes": ["A carrier's mass is the harmonic mean over directions.", "The distance to the next band is the least at one k-point, among the states within 0.1 eV of the edge.", "Spin–orbit coupling splits a degenerate valence top, and can make the holes' density-of-states mass lighter.", "The moments are held in their order, which a real crystal may have lost at 300 K. Another order, even of nearly the same energy, can halve or double a heavy mass.", "Values are capped at 50 mₑ. A heavier mass is only rough, and the interpolation's noise can make it far too light.", "The calculated cell is nearly 8 copies of a smaller one. That folds the bands, so the next band can be the same one, brought from another wavevector.", "In reality an actinide's 5f bands are much changed by spin–orbit coupling and by correlation, which are left out, so the figures for any edge that is made of them are only a rough guide.", "The remaining notes are on the crystal's structure and ground state.", "A partly filled 5f shell has several states in r²SCAN, and a calculation can end in one that is up to 0.1 eV per atom above the lowest, with another gap and another ranking of the magnetic orders.", "r²SCAN puts the filled 5f levels of plutonium too high and the empty ones too low, so the real gap may be much wider than r²SCAN's.", "r²SCAN+rVV10 can choose the wrong magnetic order, or give one to a crystal that really has none."], "caution": "Some of these results are doubtful; see the notes after them.", "structure": {"cell": {"a": 8.038, "c": 22.194}, "sites": [["Tl", "3a", 0, 0, 0], ["Tl", "9e", 0.5, 0, 0], ["Sc", "3b", 0, 0, 0.5], ["Pu", "9d", 0.5, 0, 0.5], ["S", "6c", 0, 0, 0.2348], ["S", "18h", 0.1585, 0.8415, 0.5655]], "relaxed_in": "r²SCAN+rVV10", "starting_structure": "a calculated one from the Alexandria database"}, "values": {"electron_mass_mₑ": 9.6, "electron_masses_by_direction_mₑ": {"in the ab plane": 6.5, "along c": "over 50"}, "electron_density_of_states_mass_mₑ": 20, "effective_density_of_conduction_states_at_300_K_per_cm3": 2.3e+21, "distance_to_the_next_conduction_band_of_its_spin_eV": 0.0, "hole_mass_mₑ": 35, "hole_masses_by_direction_mₑ": {"in the ab plane": 23, "along c": "over 50"}, "hole_density_of_states_mass_mₑ": 15, "effective_density_of_valence_states_at_300_K_per_cm3": 1.4e+21, "distance_to_the_next_valence_band_of_its_spin_eV": 0.0}, "ground_state": {"method": "r²SCAN+rVV10", "program": "dft", "energy_above_hull_meV_per_atom": 7, "magnetic_order": "antiferromagnetic"}, "notes_on_the_results": {"notes": ["Electrons: 6.45 mₑ in the ab plane and 380 along c, with a harmonic mean of 9.59. Their density-of-states mass, with all bands and valleys, is 20.1 mₑ. At the edge's own wavevector, the next band of its spin lies 0.01 eV higher. Among the states within 0.1 eV of the edge, that vertical distance falls to zero.", "Holes: 23.2 mₑ in the ab plane and 1200 along c, with a harmonic mean of 34.5. Their density-of-states mass, with all bands and valleys, is 14.6 mₑ. Two bands of one spin meet at the edge, to within 5 meV.", "The gap of these bands, 0.65 eV, is well under HSE06's, 2.19, so their edges may be other states than the real ones, or have other shapes.", "The remaining notes are on the crystal's structure and ground state.", "The ground state's moments on plutonium are the spins alone, without the orbital moments that spin–orbit coupling brings. The real moments on plutonium, and their order, may be quite different, or they may vanish.", "The ground state's band edges weren't searched for again with spin–orbit coupling, so its gap with that may be too wide."], "on_the_method": {"known_error": "We have no test on magnets or on bands as narrow as its electrons' and holes', whose masses depend strongly on the functional, and whose real carriers often hop as small polarons."}}, "run_times": {"this_property": ["r²SCAN+rVV10 single point with band energies, 6 runs (32 atoms, 50 k-points, spin-polarised): from 65 s (bands at 10 k-points) to 13 min (bands at 320 k-points) on 16 vCPUs, summing to 31 min.", "BoltzTraP2, band interpolation and Boltzmann transport (32 atoms, 24 bands, 82 irreducible k-points): 4 s on 4 vCPUs (AMD EPYC).", "Together these used 8.2 vCPU-hours."]}}